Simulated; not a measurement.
{"formula": "Mn9Co4Ga11", "space_group": "Cm", "property": "orbital make-up of the electronic states", "method": {"name": "r²SCAN, with Löwdin's projections of the states", "program": "our DFT code", "known_error": "In our tests on 61 crystals, our DFT code and VASP agreed within 0.05 eV on a centre and 1 point on a share nine times in ten, but another choice of orbitals often changes a share by 10 to 60% of itself, and typically moves a centre by 0.1 eV, or by 0.3 for an early metal's d and 0.7 for a metal's p."}, "notes": ["Our DFT code projects the states on free atoms' orbitals, made orthogonal by Löwdin's method, and our own script averages over energy, so counts and shares are approximate.", "A shell's centre is the mean energy of the middle 80% of its filled states, over all its element's atoms, and its marks are the means around their 10% and 90% points. Its count includes its share of the bonds, so a formally empty shell has one too.", "Energies are from the Fermi level, and states are counted down to −12 eV, or −17 for Ga 4s and Ga 4p. A shell may have gaps between its marks, so its centre is a mean and needn't be a level. Weight in a distant band can pull a mark far out, and the centre too.", "Densities of states are of both spins, and are converged to about 5%, except beside narrow peaks and in dips. Those at the Fermi level are averaged over about 0.1 eV, so beside a steep edge they take in its tail.", "The rest of the states lies in shells that aren't named, such as most elements' outer s, or in no orbital, as between the atoms. Most metals' empty p shells aren't projected on, so their neighbours' counts and shares take in part of that weight.", "The remaining notes are on the crystal's structure and ground state.", "The crystal's structure is within 0.1 Å of space group C2/m.", "r²SCAN puts the magnetic metals Cr, Fe and Co too low in energy beside many of their compounds, so one that has been made can seem unstable, most of all where that element is among its competing phases.", "r²SCAN can give a metal moments that are too large, or that the real one lacks, and can choose the wrong order.", "r²SCAN's large moments on Mn made several metals' volumes over 5% too large in our tests."], "caution": "The crystal's structure or ground state is in some doubt; see the notes after the results.", "structure": {"cell": {"a": 22.264, "b": 5.636, "c": 12.799, "beta": 124.3}, "sites": [["Mn", "2a", 0, 0, 0], ["Mn", "2a", 0.0017, 0, 0.6973], ["Mn", "2a", 0.0145, 0, 0.5047], ["Mn", "2a", 0.1623, 0, 0.1248], ["Mn", "2a", 0.1839, 0, 0.4359], ["Mn", "2a", 0.2477, 0, 0.8508], ["Mn", "2a", 0.3133, 0, 0.2585], ["Mn", "2a", 0.3347, 0, 0.5682], ["Mn", "2a", 0.4826, 0, 0.188], ["Mn", "2a", 0.4953, 0, 0.9954], ["Mn", "2a", 0.4981, 0, 0.6927], ["Mn", "2a", 0.514, 0, 0.5039], ["Mn", "2a", 0.6643, 0, 0.12], ["Mn", "2a", 0.6837, 0, 0.4373], ["Mn", "2a", 0.7512, 0, 0.847], ["Mn", "2a", 0.8135, 0, 0.257], ["Mn", "2a", 0.833, 0, 0.5725], ["Mn", "2a", 0.9831, 0, 0.187], ["Co", "2a", 0.1431, 0, 0.887], ["Co", "2a", 0.1485, 0, 0.5929], ["Co", "2a", 0.3491, 0, 0.1023], ["Co", "2a", 0.3549, 0, 0.8081], ["Co", "2a", 0.644, 0, 0.8892], ["Co", "2a", 0.6483, 0, 0.5924], ["Co", "2a", 0.8493, 0, 0.1011], ["Co", "2a", 0.8542, 0, 0.8064], ["Ga", "4b", 0.0674, 0.2511, 0.9165], ["Ga", "4b", 0.0719, 0.2494, 0.403], ["Ga", "4b", 0.0945, 0.253, 0.2133], ["Ga", "4b", 0.1159, 0.2516, 0.7116], ["Ga", "4b", 0.2435, 0.2499, 0.0377], ["Ga", "4b", 0.2485, 0.2521, 0.3467], ["Ga", "4b", 0.2543, 0.249, 0.6566], ["Ga", "4b", 0.381, 0.2498, 0.9815], ["Ga", "4b", 0.4027, 0.2524, 0.4799], ["Ga", "4b", 0.4251, 0.2506, 0.2892], ["Ga", "4b", 0.4293, 0.2502, 0.7749]], "relaxed_in": "r²SCAN", "starting_structure": "a calculated one from the Alexandria database"}, "values": {"filled_shells": {"Mn 3d": {"electrons_per_atom": 5.6, "centre_eV": -3.18, "lower_mark_eV": -4.7, "upper_mark_eV": -1.1}, "Co 3d": {"electrons_per_atom": 8.0, "centre_eV": -1.93, "lower_mark_eV": -3.8, "upper_mark_eV": -0.7}, "Ga 4s": {"electrons_per_atom": 1.2, "centre_eV": -7.27, "lower_mark_eV": -10.2, "upper_mark_eV": -2.6}, "Ga 4p": {"electrons_per_atom": 2.5, "centre_eV": -4.03, "lower_mark_eV": -8.4, "upper_mark_eV": -1.0}}, "states_at_the_fermi_level_per_eV_per_atom": 0.49, "mean_states_per_eV_per_atom_in_ranges_from_the_fermi_level": {"−1.5 to 0 eV": 0.7, "−0.3 to 0 eV": 0.48, "0 to 0.3 eV": 0.52, "0 to 1.5 eV": 0.67}, "shares_at_the_fermi_level_percent": {"Mn 3d": 44, "Co 3d": 24, "Ga 4p": 21, "Ga 4s": 4, "the rest": 7}, "states_at_the_fermi_level_per_eV_per_atom_of_its_element": {"Mn 3d": 0.57, "Co 3d": 0.69, "Ga 4s": 0.042, "Ga 4p": 0.22}}, "ground_state": {"method": "r²SCAN", "program": "our DFT code", "energy_above_hull_meV_per_atom": 98, "magnetic_order": "ferrimagnetic", "kind_of_order_is_decided_in_this_method": false}, "notes_on_the_results": {"notes": ["Within 1.5 eV of the Fermi level the density of states, per eV and atom and averaged over about 0.1 eV, is highest (1.12) at −1.45 eV. Within 1.5 eV of the Fermi level it is lowest (0.48) at −0.25 eV.", "The remaining notes are on the crystal's structure and ground state.", "The crystal's relaxation began in space group Cmmm with 24 atoms in the primitive cell, and didn't keep that symmetry.", "The magnetic order is undecided, since the lowest states are too close to rank with confidence.", "Against the structure on which the magnetic orders were first compared, the lowest one's relaxation strains the crystal by up to 3.0% and shifts atoms by up to 0.28 Å."]}, "run_times": {"this_property": ["Our DFT code, r²SCAN single point with density of states (48 atoms, 7×7×7 k-mesh, 13×13×13 k-mesh for the density of states, spin-polarised): 2.9 h on 32 vCPUs (Intel Xeon)."]}}